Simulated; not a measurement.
{"formula": "C4H10SeSn", "space_group": "P2_1/c", "property": "spin–orbit splittings at the band edges", "method": {"name": "r²SCAN with spin–orbit coupling", "program": "dft", "known_error": "In our tests on 11 semiconductors with no atom heavier than tellurium, r²SCAN's split-off energies were typically 5% under the measured ones (in Carrier and Wei, arXiv:cond-mat/0403409), while its gaps are usually too narrow, and its spin splittings have had only one test against measurement (Sakano et al., arXiv:1205.3005)."}, "notes": ["The bands, and so the gap, were made self-consistent with spin–orbit coupling, with no atom moved.", "The crystal has an inversion, which with time reversal keeps every level twofold, so no band's spins are split.", "Coordinates of k are in the reciprocal axes of the conventional cell.", "The remaining notes are on the crystal's structure and ground state.", "In a crystal of molecules, the gap in r²SCAN+rVV10 was typically 35 to 45% narrower than by G₀W₀ in our tests."], "structure": {"cell": {"a": 9.046, "b": 11.077, "c": 6.801, "beta": 83.99}, "sites": [["Sn", "4e", 0.236, 0.0219, 0.1798], ["C", "4e", 0.0045, 0.0748, 0.2198], ["C", "4e", 0.2759, 0.6532, 0.8003], ["C", "4e", 0.2925, 0.0091, 0.8584], ["C", "4e", 0.3705, 0.1617, 0.2904], ["H", "4e", -0.0133, 0.1473, 0.328], ["H", "4e", 0.0223, 0.6082, 0.4237], ["H", "4e", 0.1711, 0.7019, 0.83], ["H", "4e", 0.3262, 0.6428, 0.9381], ["H", "4e", 0.2965, 0.2285, 0.3661], ["H", "4e", 0.3237, 0.583, 0.315], ["H", "4e", 0.3498, 0.7049, 0.6949], ["H", "4e", 0.386, 0.0687, 0.8119], ["H", "4e", 0.4403, 0.2051, 0.1702], ["H", "4e", 0.4403, 0.123, 0.3957], ["Se", "4e", 0.131, 0.0585, 0.7049]], "relaxed_in": "r²SCAN+rVV10", "starting_structure": "a measured one from the Crystallography Open Database"}, "values": {"r²SCAN_gap_without_the_coupling_eV": 3.34, "r²SCAN_gap_with_the_coupling_eV": 3.34, "valence_top_at": "Γ", "conduction_bottom_at": "near k = (0.29, 0, −0.04)", "valence_spin_splitting_meV": 0, "valence_spin_splitting_coefficient_α_eV_Å": 0, "conduction_spin_splitting_meV": 0, "conduction_spin_splitting_coefficient_α_eV_Å": 0}, "ground_state": {"method": "r²SCAN+rVV10", "program": "dft", "energy_above_hull_meV_per_atom": 240, "magnetic_order": "none"}, "notes_on_the_results": {"notes": ["Without the coupling, neither edge is a threefold level that lies clear of the other bands, so no split-off energy is given.", "The remaining notes are on the crystal's structure and ground state.", "Its volume ends 5% smaller than in the measured structure from which it began. The calculation leaves out thermal and zero-point expansion."]}, "run_times": {"this_property": ["r²SCAN single point, 2 runs (64 atoms): 10 s (60 k-points) and 16 s (20 k-points) on 16 vCPUs.", "r²SCAN single point with band energies, 3 runs (64 atoms, 20 k-points): from 10 s (bands at 24 k-points) to 48 s (bands at 68 k-points) on 16 vCPUs, summing to 87 s.", "r²SCAN+SOC single point with band energies (64 atoms, 20 k-points, with a search for the band edges over many further k-points): 43 s on 16 vCPUs (Intel Xeon).", "Together these used 42 vCPU-minutes."]}}